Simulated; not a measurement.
{"formula": "NbS3", "space_group": "P2_1/m", "property": "vacancy", "of": {"defect": "S vacancy", "site": ["S", "2e", 0.8404, 0.25, 0.9321], "charge": 0}, "method": {"name": "r²SCAN+rVV10 supercell, relaxed in a fixed cell", "program": "dft", "known_error": "In 25 pure metals the vacancy's energy was 0.3 eV from the measured one on average and up to 1.1 eV off; no alloy or metallic compound was checked, and of magnetic compounds only two oxides, whose O vacancies were 0.3 and 0.9 eV too high."}, "notes": ["It is in a supercell of 72 atoms that repeats every 9.6 Å.", "In the compound the chemical potential of S is at most its element's, and wherever it is lower, the vacancy costs less by as much.", "An element's sites are numbered in the order in which the structure lists them."], "structure": {"cell": {"a": 9.588, "b": 3.356, "c": 14.762, "beta": 107.65}, "sites": [["Nb", "2e", 0.024, 0.25, 0.3814], ["Nb", "2e", 0.3384, 0.25, 0.0404], ["Nb", "2e", 0.3949, 0.25, 0.7036], ["S", "2e", 0.1275, 0.25, 0.5645], ["S", "2e", 0.4038, 0.25, 0.2235], ["S", "2e", 0.461, 0.25, 0.9053], ["S", "2e", 0.5835, 0.25, 0.4143], ["S", "2e", 0.7713, 0.25, 0.2527], ["S", "2e", 0.7721, 0.25, 0.6016], ["S", "2e", 0.8272, 0.25, 0.0691], ["S", "2e", 0.8404, 0.25, 0.9321], ["S", "2e", 0.9322, 0.25, 0.7342]], "relaxed_in": "r²SCAN+rVV10", "starting_structure": "a calculated one from the Materials Project"}, "values": {"formation_energy_with_its_atom_put_in_its_element_eV": 0.97, "the_same_with_no_atom_moved_eV": 1.57, "element_as": "orthorhombic S₈ (space group Fddd)", "change_of_net_moment_muB": 0.0}, "ground_state": {"method": "r²SCAN+rVV10", "program": "dft", "energy_above_hull_meV_per_atom": 0, "magnetic_order": "none"}, "notes_on_the_results": {"notes": ["Of the sites that DFT relaxed, the cheapest is S8.", "Relaxing moves the nearest atom, S, by 0.64 Å inwards.", "A learned potential (PET-OMat) gave DFT its first guesses, and found no other low minimum by pushing the atoms around this vacancy. From the undistorted crystal, DFT reached the same energy. Also relaxed: S7, at the same energy (its largest move is S's 1.43 Å); S6, 0.15 eV higher (its largest move is S's 0.95 Å); S9, 0.15 eV higher (its largest move is S's 1.17 Å); S4, 0.57 eV higher. S2 doesn't count, since on relaxing a neighbour moves into the vacancy. Further sites were relaxed only with that potential, which puts S5, S3 and S1 higher, though it can misrank them."]}, "run_times": {"this_property": ["The learned potential PET-OMat, relaxations of a supercell with a vacancy (71 atoms, 9 defect positions): 78 s on 16 vCPUs (AMD EPYC).", "r²SCAN+rVV10 relaxation in a fixed cell, 17 runs (12 k-points): from 4.8 min (71 atoms, 8 steps) to 46 min (71 atoms, 27 steps) on 16 vCPUs, summing to 3.0 h.", "r²SCAN+rVV10 single point, 38 runs: from 8 s (24 atoms, 36 k-points) to 12 min (71 atoms, 96 k-points) on 16 vCPUs, summing to 2.2 h.", "Together these used 83 vCPU-hours.", "Its runs, timed or not, include those on the perfect crystal, but not any shared ones behind its element's energy."]}}